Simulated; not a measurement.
{"formula": "Sr2MgZn", "space_group": "P4/mmm", "property": "relaxed structure and formation energy", "method": {"name": "r²SCAN", "program": "dft", "known_error": "On alloys and other crystals with few anions or none in our tests, it missed measured formation enthalpies by 0.05 eV per atom and volumes by 1.5% on average. Its competing phases and elements may have used any of our builds. Put on one zero, their energies agreed within 0.13 meV per atom in nine of ten, but about one magnetic run in fifty ended in another state."}, "notes": ["A learned potential took the relaxation's first steps, and DFT finished it. No distortion of lower symmetry was looked for, except any that an order of spins or orbitals brings, so the crystal may be unstable against one.", "The hull is built from a list of measured and predicted phases of these elements, in the same method. Most of those were relaxed by a learned potential and then loosely by DFT, which in a few left the potential's cell as it was.", "The states at the Fermi level are averaged over about 0.1 eV.", "The formation energy is relative to fcc Sr (ferromagnetic in r²SCAN, unlike the real metal; the moments lower that metal by about 8 meV per Sr atom), hcp Mg and hcp Zn."], "values": {"formation_energy_eV_per_atom": -0.067, "energy_above_hull_meV_per_atom": 75, "cohesive_energy_eV_per_atom": 1.76, "band_gap_eV": 0.0, "states_at_fermi_level_per_eV_per_atom": 0.8, "unenhanced_sommerfeld_coefficient_mJ_per_K2_per_mol_of_atoms": 1.89, "density_g_per_cm3": 3.33, "volume_Å3_per_atom": 33.04, "magnetic_order": "none", "dimensions_of_bonding": 3, "is_polar": false, "nearest_neighbours_Å": {"Sr–Mg": 3.5, "Sr–Zn": 3.5}, "neighbours": {"Sr": "4 Mg at 3.50 Å, 4 Zn at 3.50 Å and 6 Sr (4 at 4.03 and 2 at 4.07 Å)", "Mg": "8 Sr at 3.50 Å [cube]", "Zn": "8 Sr at 3.50 Å [cube]"}, "lowest_mixture_of_other_formulas": [{"formula": "SrZn", "space_group": "Pnma", "share_of_atoms": 0.5, "formation_energy_eV_per_atom": -0.201, "structure_is_from": "the Materials Project"}, {"formula": "SrMg2", "space_group": "P6_3/mmc", "share_of_atoms": 0.375, "formation_energy_eV_per_atom": -0.111, "structure_is_from": "the Materials Project"}, {"formula": "Sr", "share_of_atoms": 0.125}], "energy_above_that_mixture_meV_per_atom": 75}, "structure": {"cell": {"a": 5.702, "c": 4.066}, "sites": [["Sr", "2e", 0, 0.5, 0.5], ["Mg", "1a", 0, 0, 0], ["Zn", "1c", 0.5, 0.5, 0]], "relaxed_in": "r²SCAN", "before_relaxation": {"source": "a calculated one from the Alexandria database", "space_group": "P4/mmm", "cell": {"a": 5.768, "c": 3.989}, "sites": [["Sr", "2e", 0, 0.5, 0.5], ["Mg", "1a", 0, 0, 0], ["Zn", "1c", 0.5, 0.5, 0]]}}, "notes_on_the_results": {"notes": ["Another structure of this formula, one from Alexandria in space group P4/mmm too but with its atoms arranged differently, lies 35 meV per atom below the crystal. That structure has a formation energy of −0.102 eV per atom and 33.0 Å³ per atom, and is listed with 4 atoms in its primitive cell. On its own mesh of k-points, that structure's gap is zero in r²SCAN.", "No lower state came from starting with parallel or opposed spins."]}, "run_times": {"relaxation_and_ground_state": ["The learned potential PET-MAD, first guess at the structure, which DFT may not use (4 atoms): 11 s on 4 vCPUs (Intel Xeon).", "r²SCAN single point, 10 runs: from 5 s (4 atoms, 250 k-points, light settings) to 29 s (8 atoms, 160 k-points, spin-polarised, light settings) on 4 vCPUs (Intel Xeon), summing to 1.8 min.", "r²SCAN relaxation (4 atoms, 300 k-points, 4 steps): 13 s on 4 vCPUs (Intel Xeon).", "r²SCAN relaxation (4 atoms, 1,536 k-points, 5 steps): 17 s on 16 vCPUs (Intel Xeon).", "r²SCAN single point with band energies (4 atoms, 320 k-points, bands at 176 k-points): 14 s on 4 vCPUs (Intel Xeon).", "Together these used 14 vCPU-minutes."]}}